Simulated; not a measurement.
{"formula": "Fe3Co4", "space_group": "R-3m", "property": "plasma frequency and Fermi velocity", "method": {"name": "r²SCAN", "program": "The DFT code and BoltzTraP2 26.3.1", "known_error": "In our tests on 28 metals, its plasma frequencies missed the measured ones by 13% in the median and were mostly too high, most of all in the magnets Fe and FeSn, at 1.7 and 2.6 times the measured."}, "notes": ["BoltzTraP2 interpolated the bands from 786 irreducible k-points. The sums over the Fermi surface are at 300 K, without spin–orbit coupling. The plasma frequency is Drude's, unscreened. All electrons are taken to have one mean free path λ, which isn't calculated. Correlations that make electrons heavier are left out.", "These are the figures of the magnetic order that is given, and can change much with that order.", "The remaining notes are on the crystal's structure and ground state.", "r²SCAN puts the magnetic metals Cr, Fe and Co too low in energy beside many of their compounds, so one that has been made can seem unstable, most of all where that element is among its competing phases.", "r²SCAN can give a metal moments that are too large, or that the real one lacks, and can choose the wrong order."], "caution": "The crystal's structure or ground state is in some doubt; see the notes after the results.", "structure": {"cell": {"a": 3.994, "c": 17.133}, "sites": [["Fe", "3a", 0, 0, 0], ["Fe", "6c", 0, 0, 0.2853], ["Co", "6c", 0, 0, 0.1437], ["Co", "6c", 0, 0, 0.4288]], "relaxed_in": "r²SCAN", "starting_structure": "a calculated one from the Alexandria database"}, "values": {"plasma_frequency_eV": 6.5, "rms_fermi_velocity_1e5_m_per_s": 5.2, "resistivity_times_mean_free_path_1e-16_ohm_m2": 8.69, "lowest_plasma_frequency_eV": 6.3, "highest_plasma_frequency_eV": 6.6, "resistivity_times_mean_free_path_along_best_axis_1e-16_ohm_m2": 8.32, "resistivity_times_mean_free_path_along_worst_axis_1e-16_ohm_m2": 9.53, "spin_polarisation_of_current_percent": 71}, "ground_state": {"method": "r²SCAN", "program": "dft", "energy_above_hull_meV_per_atom": 87, "magnetic_order": "ferromagnetic"}, "notes_on_the_results": {"notes": ["The plasma frequency is 6.60 eV in the ab plane and 6.30 along c, with a root mean square of 6.50.", "The resistivity times λ is 8.32 × 10⁻¹⁶ Ω m² in the ab plane and 9.53 along c, with a harmonic mean of 8.69.", "The mean plasma frequency is 6.02 eV for the majority spin and 2.46 eV for the minority spin, which add in squares. In these sums the two spins have 0.13 and 0.54 states per eV and atom, with root-mean-square velocities of 10.8 and 2.20 × 10⁵ m/s. With one relaxation time, the current's spin polarisation is 71%, in favour of the majority spin.", "The remaining notes are on the crystal's structure and ground state.", "The crystal lies 87 meV per atom above another structure of this formula, one from Alexandria in space group I4/mmm."]}, "run_times": {"this_property": ["r²SCAN single point with band energies, 6 runs (7 atoms, 1,323 k-points, spin-polarised): from 13 s (bands at 393 k-points) to 30 s (bands at 320 k-points) on 16 vCPUs, summing to 1.9 min.", "BoltzTraP2, band interpolation and Boltzmann transport, 3 runs (7 atoms): from 17 s (10 bands, 132 irreducible k-points) to 26 s (11 bands, 786 irreducible k-points) on 4 vCPUs (AMD EPYC), summing to 65 s.", "Together these used 36 vCPU-minutes."]}}